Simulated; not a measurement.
{"formula": "SrGaNbO5", "space_group": "C2/c", "property": "electronic permittivity and Born charges", "method": {"name": "HSE06 perturbation theory, with the ions held, on the structure from r²SCAN", "program": "dft", "known_error": "In our tests of HSE06 on 19 crystals without moments, the electronic permittivity was typically 2% from the measured one, and at worst 35% too low."}, "notes": ["The indices and the reflectance, at normal incidence, hold well below the gap and above the vibrations, and the polarisability is by Clausius and Mossotti's relation. A single permittivity is a mean over directions, and the single index and the reflectance follow from the mean electronic permittivity. The principal indices are listed lowest first, and the birefringence is their spread.", "Tensors have x along a and y in the plane of a and b, and a Born tensor is that of the atom at its site's listed position, with a row for each direction of the field. An element's sites are numbered in the structure's order.", "The structure's stability wasn't tested in HSE06.", "The remaining notes are on the crystal's structure and ground state.", "In a wide-gap oxide of Ti, V, Nb, Ta, Mo or W, the gap in r²SCAN is typically 0 to 15% below the measured edge of absorption, by our tests."], "values": {"electronic_permittivity": 3.9, "refractive_index": 1.98, "principal_refractive_indices": [1.951, 1.951, 2.024], "birefringence": 0.073, "reflectance_below_the_gap": 0.108, "electronic_polarisability_Å3_per_formula_unit": 12.8, "electronic_permittivity_tensor": [[3.81, 0, -0.04], [0, 3.81, 0], [-0.04, 0, 4.09]], "born_charges_e": [{"site": "Sr", "mean": 2.5, "tensor": [[2.58, 0, 0.26], [0, 2.66, 0], [0.31, 0, 2.27]]}, {"site": "Ga", "mean": 3.23, "tensor": [[3.05, 0, 0.69], [0, 3.61, 0], [-0.11, 0, 3.04]]}, {"site": "Nb", "mean": 7.2, "tensor": [[6.91, 0.1, -1.03], [0.6, 6.19, 0], [-0.24, 0.73, 8.49]]}, {"site": "O1", "mean": -3.1, "tensor": [[-1.94, 0, 1.96], [0, -1.74, 0], [1.95, 0, -5.62]]}, {"site": "O2", "mean": -2.38, "tensor": [[-1.81, 0.09, 0.09], [-0.07, -3.24, -0.77], [0.06, -0.88, -2.09]]}, {"site": "O3", "mean": -2.54, "tensor": [[-3.49, -0.79, -1.03], [-0.95, -2.12, -0.41], [-1.01, -0.43, -2.0]]}]}, "structure": {"cell": {"a": 6.91, "b": 9.245, "c": 7.484, "beta": 113.98}, "sites": [["Sr", "4e", 0, 0.3299, 0.25], ["Ga", "4e", 0, 0.6865, 0.25], ["Nb", "4a", 0, 0, 0], ["O", "4e", 0, 0.0617, 0.25], ["O", "8f", 0.0965, 0.2013, 0.6], ["O", "8f", 0.2003, 0.4401, 0.913]], "relaxed_in": "r²SCAN", "starting_structure": "a calculated one from the Alexandria database"}, "ground_state": {"method": "r²SCAN", "program": "dft", "energy_above_hull_meV_per_atom": 9, "magnetic_order": "none"}, "run_times": {"this_property": ["HSE06 single point (16 atoms, 16 k-points): 12 s on 16 vCPUs (AMD EPYC).", "HSE06 DFPT permittivity and Born charges with their ground state (16 atoms, 16 k-points, further k-points of its own for the field's response): 56 s on 16 vCPUs (AMD EPYC).", "Together these used 18 vCPU-minutes."]}}